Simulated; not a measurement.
{"formula": "Sc3AlO6", "space_group": "R-3", "property": "quasiparticle band gap", "method": {"name": "G₀W₀ from r²SCAN, without phonons or spin–orbit coupling", "program": "dft", "known_error": "In our tests on 11 crystals to which it gave over 7 eV, G₀W₀ from r²SCAN missed the measured band gap by 0.45 eV on average and by up to 0.9, and was too wide in all five oxides and too narrow in three of four fluorides."}, "notes": ["Excitons absorb light below this gap: by some tens of meV in a covalent semiconductor, by up to several tenths of an eV in an oxide, and by 1 to 4 eV where molecular ions or separate groups, such as NO₂⁻ or VO₄³⁻, hold them.", "The DFT code gives the quasiparticle levels, and our own scripts extrapolate them in plane waves and k-points and interpolate them onto a denser mesh of k-points.", "Coordinates of k are in the reciprocal axes of the conventional cell."], "caution": "Some of these results are doubtful; see the notes after them.", "values": {"band_gap_eV": 7.27, "gap_type": "indirect, but nearly direct", "valence_top_at": "zone-boundary point k = (0.5, 0.5, 0)", "conduction_bottom_at": "Γ", "least_direct_gap_eV": 7.32, "least_direct_gap_at": "Γ", "numerical_error_eV": 0.08, "quasiparticle_weight_at_valence_top": 0.78, "quasiparticle_weight_at_conduction_bottom": 0.8, "gap_between_the_same_states_in_r²SCAN_eV": 4.98, "gap_between_the_same_states_with_bare_exchange_eV": 16.8}, "structure": {"cell": {"a": 8.681, "c": 10.098}, "sites": [["Sc", "18f", 0.0423, 0.2679, 0.205], ["Al", "3a", 0, 0, 0], ["Al", "3b", 0, 0, 0.5], ["O", "18f", 0.0269, 0.1846, 0.8843], ["O", "18f", 0.0263, 0.202, 0.4011]], "relaxed_in": "r²SCAN", "starting_structure": "a calculated one from the Alexandria database"}, "ground_state": {"method": "r²SCAN", "program": "dft", "energy_above_hull_meV_per_atom": 0, "band_gap_eV": 4.98, "magnetic_order": "none"}, "notes_on_the_results": {"notes": ["Other k-points, in another valley or along a flat band, lie so near an edge in energy that whether the gap is direct is too close to tell. Taken at face value, the valence band is 0.03 eV lower at a point near k = (0.2, 0.6, 0.2) than at the zone-boundary point k = (0.5, 0.5, 0).", "On 32 k-points, with the screening and the empty bands cut off at 100 eV, G₀W₀'s gap is an unconverged 6.96 eV. Extrapolating the mesh, from 16 and 32 points, changes that by 0.00 eV. Extrapolating the basis, by runs with harder PAW files and cutoffs of up to 260 eV on a coarser mesh, and by a remainder that is fitted to higher cutoffs in small cells, changes it by +0.31 eV. The numerical error is about ±0.08 eV, mostly from the basis."]}, "run_times": {"this_property": ["G₀W₀@r²SCAN quasiparticle energies with their ground state, 4 runs (20 atoms): from 7 s (4 k-points, 571 bands, 100 eV screening cutoff) to 46 s (16 k-points, 571 bands, 100 eV screening cutoff) on 4 vCPUs (AMD EPYC), summing to 1.9 min.", "G₀W₀@r²SCAN quasiparticle energies with their ground state, 2 runs (20 atoms): 19 s (32 k-points, 571 bands, 100 eV screening cutoff) and 34 s (4 k-points, 2,171 bands, 260 eV screening cutoff) on 16 vCPUs (AMD EPYC).", "r²SCAN single point with band energies (20 atoms, 54 k-points, bands at 6 k-points): 7 s on 4 vCPUs (Intel Xeon 6975P-C).", "Together these used 22 vCPU-minutes."]}}